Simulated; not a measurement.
{"property": "capture of carriers at a defect's level", "host": "α-Al₂O₃", "formula": "Al2O3", "space_group": "R-3c", "defect": "Hf on a site of Al next to a vacancy of Al", "symbol": "Hf_Al–v_Al", "level": "(0/-1)", "series": ["Capture at the levels of Hf_Al–v_Al in α-Al₂O₃", "Capture at the (0/-1) level of Hf_Al in α-Al₂O₃, alone and with a neighbouring defect", "Capture at the (0/-1) level of v_Al in α-Al₂O₃, alone and with a neighbouring defect"], "method": "Every value is calculated by DFT, and not measured, in our plane-wave PAW DFT code. Each is under its method's name: the screened hybrid HSE06; DD-r²SCAN, which is r²SCAN with a share of 1/ε∞ = 0.322 of unscreened exact exchange; the middle-range hybrid HISS; or plain r²SCAN, whose gap is too narrow. The cell has 190 sites, on r²SCAN's lattice, with one mean-value k-point and smooth cutoffs centred on 510 eV (HSE06 and HISS) and 540 eV (DD-r²SCAN and r²SCAN). Each charge's start came from a search of many sites, shapes and spins in r²SCAN and HSE06, on an earlier build. HSE06 relaxed those starts. To find two states that a downhill path joins, one charge's structure is then given the other charge and relaxed. Each method relaxed both states at those spins, and followed each along the line through the minima, with closed shells kept unpolarised. Lower electronic states were searched for at both minima's structures, and not at the other points. The points take a looser SCF tolerance than the default, which moved a test's energy by under 0.2 meV. Where the carrier leaves its orbital on the defect, the difference of the two curves is extended as a straight line. Levels have Kumagai and Oba's correction (Phys. Rev. B 89, 195205), and count from that method's own band edges. The ions beyond the cell are added, as a second vibration that a point charge displaces, to the relaxation energies, Huang–Rhys factors, light, barriers and cross-sections. Cross-sections follow Alkauskas, Yan and Van de Walle (Phys. Rev. B 90, 075202), on each method's anharmonic curves. All take HSE06's electron–phonon coupling with the bands within 26 meV of the edge, uncorrected for the cell's charge, and a point charge's Sommerfeld factor at HSE06's harmonic mean mass. That analysis is by our own code. There is no spin–orbit coupling, dispersion term, vibrational entropy or narrowing of the gap by vibrations.", "lab_check": {"result": "This kind missed most of the marks that were set before it was compared with measurements. Only its levels passed. The figures are HSE06's, mostly for Si, Ge and GaN, and no gate oxide or silicon nitride was checked.", "levels": "Passed in HSE06 and DD-r²SCAN, and missed in the other two. 55 of 57 were found, and missed by 0.13 eV on average (10% of the gap), and by up to 0.67. DD-r²SCAN's missed by 0.13, HISS's by 0.18 and r²SCAN's by 0.28. Differences within a host missed by 0.14 eV, which is 90% of their mean size, though those over 0.2 eV had the right sign in 93% of pairs. The only three in oxides (Ga₂O₃ and ZnO) were all about 0.4 eV too shallow (34 to 71% of their depth). HSE06's gaps of GaN and AlN are 8% too narrow, and the other hybrids' 5 to 16% too wide. Oxides' gaps may be further off.", "relaxation_energies": "Missed. 20 were too large by 0.17 eV on average (53% of the measured mean), as an offset and not a factor, and the other hybrids' were larger still. In GaN about 0.07 eV of that comes from how the measured ones are defined. Changes within a host were good to 28%, and those over 0.1 eV had the right sign in 96% of pairs. Ten phonon energies were 37% too low, largely as they leave out the ions beyond the cell.", "light": "Missed. All 16 energies were too low, by 0.45 eV on average (17%; DD-r²SCAN's missed by 12% and HISS's by 11%) and by up to 1.3 in ZnO, though changes over 0.2 eV within a host all had the right sign. Ten widths in GaN were within 11% on average, but their order was unreliable.", "cross_sections": "Missed badly. 30 of 44 got a value. The 16 that release under three times their relaxation energy were off by a median factor of 10, and by up to 10⁵. The other 14 were off by a median factor of about 6,000, and by up to 10¹⁰ or more, nearly all too low, as were all 7 at attractive centres.", "barriers": "Missed. The cross-sections' own had a value for only 11, which missed by 0.02 eV on average, or as much as their size. Of the 16 classical barriers on the curves, 8 were under 0.1 eV, and the rest were 0.12 to 2.3 eV. So a high barrier or a small cross-section here doesn't show that the real capture is slow."}, "known_error": "A random sample, of 69 levels of 25 defects, was repeated in HSE06 in a cell about twice as large, at one k-point. In gaps over 2 eV the levels moved by 0.3% of the gap on average, the relaxation energies by 1.5% of their mean and the barriers by 5% of theirs. In narrower gaps those were 1.3%, 7% and 27%, the last mostly in a few cases. Cross-sections typically moved under twofold, but at worst by over 10⁵ (in Ge). By the later, fuller set of those repeats, about one in nine distances between the minima, and one in seven Huang–Rhys factors, moved by 10% or more. Searching 26 crossings in all coordinates changed their barriers by about 20% of their mean, and lowered 5 by over 0.1 eV. In a small cell, VASP's HSE06 repeated 172 sums of the two relaxation energies to 0.3% of their mean in the wider gaps, and to 0.5% in the narrower. In one more it ended in another electronic state, and was 55% higher. A barrier that rests on an extended curve is rough. Searching 61 defects again, with three times the random moves, found a lower state at 7 of their 183 stable charges (4%).", "definitions": "Q is the mass-weighted distance along the straight line from the higher charge's minimum (x = 0) to the lower's (x = 1). A charge's relaxation energy is its energy at the other's structure above its own minimum. Its phonon energy is from the cell's curvature along Q about that minimum, and its Huang–Rhys factor counts the phonons in its relaxation. A barrier on the curves is the least classical energy at which the two states meet, with the carrier at its band's edge. Tunnelling or a crossing off the line can make a real activation energy far lower, and a repulsive centre's field adds to it. Marcus's is (released − λ)²/4λ, for the mean relaxation energy λ, where the two are within twofold. A capture is inverted if it releases more than the final charge's relaxation energy. Light's energies are vertical ones, between the level and that band's edge. They're given where they lie in the gap and both charges keep the carrier on the defect, and don't show that it glows. A width is at half height, for a Gaussian. It takes one vibration along the line for all those in the cell, and so is narrower than they would give wherever soft and stiff ones both take part. A cross-section is for direct capture by many phonons alone, into one final structure, and is the coefficient over √(3kT/m), with the density-of-states mass. It leaves out capture through excited or hydrogen-like states, other vibrations, Auger capture and light, so a real one can be far larger. The carrier is taken to be in its band, though many oxides trap holes by themselves. A host's atom between the sites, with an empty site beside it, has sometimes just swung aside by about 1 Å, with its bonds whole. A small v is a vacancy.", "notes_with_values_in_HSE06_unless_they_name_another_method": ["Some of these results are doubtful; see the notes after them."], "band_gap_eV": {"HSE06": 8.11, "DD-r²SCAN": 10.15, "HISS": 9.45, "r²SCAN": 7.15}, "level_above_valence_band_eV": {"HSE06": 1.57, "DD-r²SCAN": 2.66, "HISS": 2.12, "r²SCAN": 0.87}, "distance_between_the_minima_u½Å": {"HSE06": 1.53, "DD-r²SCAN": 1.61, "HISS": 1.61, "r²SCAN": 1.11}, "longest_move_of_an_atom_Å": {"HSE06": 0.15, "DD-r²SCAN": 0.16, "HISS": 0.16, "r²SCAN": 0.1}, "part_of_each_relaxation_energy_from_ions_beyond_the_cell_eV": 0.39, "states": [{"charge": 0, "net_spin_μB": 2, "structure_in_HSE06": "One Hf lies 0.30 Å from a 6-fold site of Al, with 6 O at 1.90 to 2.25 Å. A 6-fold site of Al is empty, 2.51 Å from the Hf.", "relaxation_energy_eV": {"HSE06": 1.19, "DD-r²SCAN": 1.59, "HISS": 1.59, "r²SCAN": 0.7}, "phonon_energy_meV": {"HSE06": 60, "DD-r²SCAN": 63, "HISS": 63, "r²SCAN": 51}, "Huang_Rhys_factor": {"HSE06": 17.0, "DD-r²SCAN": 23.0, "HISS": 23.0, "r²SCAN": 9.7}}, {"charge": -1, "net_spin_μB": 1, "structure_in_HSE06": "One Hf lies 0.32 Å from a 6-fold site of Al, with 6 O at 1.89 to 2.27 Å. A 6-fold site of Al is empty, 2.48 Å from the Hf.", "relaxation_energy_eV": {"HSE06": 1.27, "DD-r²SCAN": 1.65, "HISS": 1.66, "r²SCAN": 0.81}, "phonon_energy_meV": {"HSE06": 64, "DD-r²SCAN": 66, "HISS": 66, "r²SCAN": 54}, "Huang_Rhys_factor": {"HSE06": 17.0, "DD-r²SCAN": 23.0, "HISS": 23.0, "r²SCAN": 11.0}}], "electron_capture": {"reaction": "Hf_Al–v_Al(0) + e⁻ → Hf_Al–v_Al(-1)", "centre": "neutral", "energy_released_eV": {"HSE06": 6.54, "DD-r²SCAN": 7.49, "HISS": 7.33, "r²SCAN": 6.28}, "barrier_rests_on_an_extended_curve_in": "HSE06, DD-r²SCAN, HISS and r²SCAN", "barrier_on_the_curves_eV": {"HSE06": "over 2.5", "DD-r²SCAN": "over 2.5", "HISS": "over 2.5", "r²SCAN": "over 2.5"}, "Marcus's_barrier_eV": {"HSE06": "over 2.5", "DD-r²SCAN": "over 2.5", "HISS": "over 2.5", "r²SCAN": "over 2.5"}, "emitted_light_eV": {"HSE06": 5.28, "DD-r²SCAN": 5.83, "HISS": 5.67, "r²SCAN": 5.47}, "its_width_at_0_K_eV": {"HSE06": 0.61, "DD-r²SCAN": 0.78, "HISS": 0.78, "r²SCAN": 0.61}, "absorbed_light_that_frees_the_carrier_eV": {"HSE06": 7.74, "DD-r²SCAN": 9.08, "HISS": 8.91, "r²SCAN": 6.98}, "doubts_on_the_cross_section": "In HSE06 the capture releases over three times its relaxation energy, where one vibration gives far too little, and other routes usually take over.", "direct_multiphonon_cross_section_at_300_K_cm²": {"HSE06": "under 1e-24", "DD-r²SCAN": "under 1e-24", "HISS": "under 1e-24", "r²SCAN": "under 1e-24"}, "in_HSE06": {"coupling_eV_per_u½Å": 0.016, "coupling_taken_at": "Hf_Al–v_Al(0)", "Sommerfeld_factor_at_300_K": 1.0}}, "hole_capture": {"reaction": "Hf_Al–v_Al(-1) + h⁺ → Hf_Al–v_Al(0)", "centre": "attractive", "energy_released_eV": {"HSE06": 1.57, "DD-r²SCAN": 2.66, "HISS": 2.12, "r²SCAN": 0.87}, "barrier_rests_on_an_extended_curve_in": "HSE06, DD-r²SCAN, HISS and r²SCAN", "barrier_on_the_curves_eV": {"HSE06": 0.02, "HISS": 0.06, "r²SCAN": 0.01}, "Marcus's_barrier_eV": {"HSE06": 0.02, "DD-r²SCAN": 0.17, "HISS": 0.04, "r²SCAN": 0.0}, "emitted_light_eV": {"HSE06": 0.38, "DD-r²SCAN": 1.07, "HISS": 0.53, "r²SCAN": 0.17}, "its_width_at_0_K_eV": {"DD-r²SCAN": 0.76}, "absorbed_light_that_frees_the_carrier_eV": {"HSE06": 2.84, "DD-r²SCAN": 4.31, "HISS": 3.78, "r²SCAN": 1.68}, "doubts_on_the_cross_section": "A value over 2.0e-14 cm² passes what s-wave scattering allows at 300 K, so it only shows that the capture is very fast.", "direct_multiphonon_cross_section_at_300_K_cm²": {"HSE06": 3.7e-14, "DD-r²SCAN": 1.2e-15, "HISS": 2e-14, "r²SCAN": 3e-14}, "its_range_among_the_hybrids_in_decades": 1.5, "in_HSE06": {"coupling_eV_per_u½Å": 0.025, "coupling_taken_at": "Hf_Al–v_Al(0)", "Sommerfeld_factor_at_300_K": 15.0, "coefficient_at_300_K_cm³_per_s": 2.9e-07, "cross_section_cm²": {"150 K": 7.1e-14, "450 K": 2.5e-14}, "its_activation_energy_near_300_K_eV": -0.02}}, "agreement_between_methods": {"the_level_lies": {"in the gap's lower half": "HSE06, DD-r²SCAN, HISS and r²SCAN"}, "the_lower_barrier_on_the_curves_is": {"the hole's": "HSE06, DD-r²SCAN, HISS and r²SCAN"}, "the_electron's_capture_is": {"inverted": "HSE06, DD-r²SCAN, HISS and r²SCAN"}, "the_hole's_capture_is": {"inverted": "HSE06, DD-r²SCAN, HISS and r²SCAN"}, "range_of_λ_among_the_hybrids_as_percent_of_its_mean": 26}, "atoms_in_HSE06": {"orbital_that_takes_the_carrier": "By Löwdin's projections at x = 0.5 and one k-point, which can make like atoms differ, it has 61% on O6 (mostly p) and 12% on O12 (mostly p), and 4% on the half of the atoms that is furthest from the defect.", "bonds_and_near_distances_that_change_most_Å_from_0_to_-1": ["Al2–O15 1.889 → 2.010", "Al1–O13 1.861 → 1.980", "O6–Al1 1.953 → 1.837", "Al2–O6 1.879 → 1.772", "O6–O4 3.256 → 3.151", "O12–Al4 1.900 → 1.806", "O6–Al3 1.934 → 1.843", "O6–O5 4.076 → 4.016", "O1–O2 3.072 → 3.116"], "shortest_distances_between_a_vacancy's_neighbours_Å": ["O–O 2.52 → 2.53 (2.53 in the perfect crystal)", "O–O 2.65 → 2.65 (2.53 in the perfect crystal)", "O–O 2.68 → 2.68 (2.53 in the perfect crystal)", "O–O 2.84 → 2.85 (2.62 in the perfect crystal)", "O–O 2.82 → 2.86 (2.73 in the perfect crystal)", "O–O 2.86 → 2.85 (2.62 in the perfect crystal)"], "columns": "atom | place at x = 0, in Å from the defect's middle | move to x = 1, in Å | moments at x = 0 and 1, in μB | Bader charges likewise", "nearest_atoms": ["Hf1 | 0.02 -1.23 0.26 | 0.00 0.02 -0.01 | 0.00 0.00 | 2.73 2.73", "O1 | -0.95 0.09 1.23 | 0.01 -0.01 0.03 | 0.01 0.00 | -1.53 -1.53", "O2 | 0.75 -0.28 -1.30 | 0.03 -0.02 -0.01 | 0.02 0.01 | -1.54 -1.54", "O3 | 1.78 -1.65 1.11 | 0.00 0.00 0.00 | 0.00 0.00 | -1.61 -1.62", "O4 | 1.02 2.78 -1.12 | -0.01 -0.01 0.00 | 0.73 0.74 | -1.05 -1.04", "O5 | 1.48 1.15 1.16 | 0.00 -0.01 0.00 | 0.00 0.00 | -1.70 -1.70", "O6 | -1.90 1.34 -1.12 | 0.09 0.02 -0.03 | 0.73 0.01 | -1.05 -1.69", "O7 | -1.53 -1.54 -1.16 | 0.01 0.00 0.00 | 0.00 0.00 | -1.64 -1.64", "O8 | -0.97 -2.92 1.08 | 0.00 0.01 0.00 | 0.00 0.00 | -1.64 -1.65", "O9 | -0.77 2.60 1.18 | 0.01 -0.01 0.02 | 0.02 0.01 | -1.69 -1.70", "O10 | 0.76 -2.82 -1.15 | 0.00 -0.01 0.00 | 0.00 0.00 | -1.67 -1.67", "Al1 | -2.30 2.60 0.32 | 0.06 -0.10 -0.09 | 0.01 0.00 | 2.59 2.59", "Al2 | -2.45 -0.21 -2.02 | 0.05 0.11 0.08 | 0.01 0.00 | 2.59 2.59", "Al3 | -2.42 2.63 -2.46 | -0.01 -0.06 0.07 | 0.01 0.00 | 2.59 2.58", "O11 | 3.05 3.85 -1.11 | 0.00 0.00 0.00 | 0.13 0.12 | -1.62 -1.63", "O12 | -3.83 2.57 -1.10 | -0.08 0.06 -0.01 | 0.13 0.00 | -1.62 -1.72", "O13 | -3.12 4.09 1.07 | 0.02 -0.02 -0.01 | 0.00 0.00 | -1.73 -1.72", "O14 | -1.48 4.02 3.29 | 0.00 0.00 0.01 | 0.00 0.00 | -1.72 -1.73", "O15 | -3.16 -1.42 -3.29 | 0.02 0.01 0.01 | 0.00 0.00 | -1.73 -1.72", "Al4 | -4.78 3.98 -1.95 | -0.01 0.00 0.01 | 0.01 0.00 | 2.59 2.59"]}, "curves_in_HSE06": {"columns": "x | Q in u½Å | the cell's energy in eV above its own minimum, of Hf_Al–v_Al(0) | of Hf_Al–v_Al(-1). Brackets mark a point that the curve leaves out, as one charge's electrons are changing their state there or before it, and a dash one that wasn't obtained.", "points": ["-1.56 | -2.38 | 2.606 | –", "-1.15 | -1.76 | 1.405 | –", "-0.76 | -1.16 | 0.605 | (1.972)", "-0.38 | -0.58 | 0.147 | 1.369", "0.00 | 0.00 | 0.000 | 0.871", "0.25 | 0.38 | 0.062 | 0.553", "0.50 | 0.76 | 0.241 | 0.268", "0.75 | 1.15 | 0.507 | 0.070", "1.00 | 1.53 | (0.800) | 0.000", "1.36 | 2.07 | (1.197) | 0.149", "1.71 | 2.62 | (1.720) | 0.607", "2.07 | 3.17 | – | 1.407", "2.45 | 3.75 | – | 2.608"]}, "host_crystal": {"primitive_cell_Å": ["-4.7596 0.0000 0.0000", "2.3798 -4.1219 0.0000", "-2.3798 1.3740 4.3321"], "supercell_matrix": [[-2, -3, -1], [0, 2, -1], [3, 0, -1]], "nearest_image_Å": 12.7, "means_over_directions_in_r²SCAN": {"optical_permittivity": 3.1, "static_permittivity": 10.1, "mean_longitudinal_optical_phonon_meV": 108}, "masses_of_one_band_and_valley_in_HSE06": {"electron": {"density_of_states": 0.38, "harmonic_mean": 0.38}, "hole": {"density_of_states": 2.1, "harmonic_mean": 0.9}}}, "notes_on_the_results": {"notes_with_values_in_HSE06_unless_they_name_another_method": ["This Hf_Al–v_Al(-1) lies 0.02 eV above the lowest that was found at that charge. The level between the two charges' lowest states is at 1.55 eV from the valence band's edge.", "When the lowest Hf_Al–v_Al(-1) was given a hole, it relaxed to a state 0.20 eV above the lowest Hf_Al–v_Al(0).", "In HSE06 and r²SCAN the carrier moves to other atoms on the way to the conduction band, and the curves follow it. Its first orbital might give a lower barrier.", "In HSE06 the carrier changes its orbital on the defect between the minima. The curves keep to one orbital, so barriers beyond that change are less sure."]}, "run_times": ["HSE06 relaxation and search for lower electronic states in our DFT code, 4 runs (189 atoms): 23 to 50 s each on one H100.", "HSE06 in our DFT code: both charges' relaxations, the points of both curves, and the searches for lower electronic states (189 atoms): 211 s on one H100.", "HSE06 relaxation of the perfect supercell, and band edges in the primitive cell, in our DFT code (190 atoms): 22 s on one H200.", "HSE06 electron–phonon couplings with the band edges in our DFT code (189 atoms): 143 s on one H100.", "DD-r²SCAN in our DFT code: both charges' relaxations, the points of both curves, and the searches for lower electronic states (189 atoms): 310 s on one H100.", "DD-r²SCAN relaxation of the perfect supercell, and band edges in the primitive cell, in our DFT code (190 atoms): 14 s on one H200.", "HISS in our DFT code: both charges' relaxations, the points of both curves, and the searches for lower electronic states (189 atoms): 241 s on one H100.", "HISS relaxation of the perfect supercell, and band edges in the primitive cell, in our DFT code (190 atoms): 28 s on one H200.", "r²SCAN in our DFT code: both charges' relaxations, the points of both curves, and the searches for lower electronic states (189 atoms): 1,171 s on 32 vCPUs (AMD EPYC 9755).", "r²SCAN relaxation of the perfect supercell, and band edges in the primitive cell, in our DFT code (190 atoms): 12 s on 32 vCPUs (AMD EPYC)."]}